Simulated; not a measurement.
{"formula": "YCu2Sn2", "space_group": "C2/m", "property": "relaxed structure and formation energy", "method": {"name": "r²SCAN", "program": "dft", "known_error": "On alloys and other crystals with few anions or none in our tests, it missed measured formation enthalpies by 0.05 eV per atom and volumes by 1.5% on average. Its competing phases and elements may have used any of our builds. Put on one zero, their energies agreed within 0.13 meV per atom in nine of ten, but about one magnetic run in fifty ended in another state."}, "notes": ["A learned potential took the relaxation's first steps, and DFT finished it. No distortion of lower symmetry was looked for, except any that an order of spins or orbitals brings, so the crystal may be unstable against one.", "The values with spin–orbit coupling rest on a further run, with no atom moved. All the others leave it out.", "The hull is built from a list of measured and predicted phases of these elements, in the same method. Most of those were relaxed by a learned potential and then loosely by DFT, which in a few left the potential's cell as it was.", "In our tests the cohesive energies of 22 transition metals missed by 0.4 eV per atom on average, and a compound carries its elements' errors in proportion.", "The states at the Fermi level are averaged over about 0.1 eV.", "The formation energy is relative to hcp Y (ferromagnetic in r²SCAN, unlike the real metal; the moments lower that metal by about 40 meV per Y atom), fcc Cu and grey Sn.", "r²SCAN puts grey tin, the reference for Sn, about 0.1 eV per atom too far below white tin, the metal (against the real difference in Mehl et al., arXiv:2010.07168). So a metal's formation energy can be about 0.1 eV too high for each Sn atom, as our fit to measured intermetallics also finds, with a wide scatter. That changes its energy above the hull only where elemental Sn is a competing phase."], "structure": {"cell": {"a": 11.032, "b": 4.177, "c": 4.663, "beta": 109.27}, "sites": [["Y", "2a", 0, 0, 0], ["Cu", "4i", 0.2598, 0, 0.8576], ["Sn", "4i", 0.3636, 0, 0.4368]], "relaxed_in": "r²SCAN", "before_relaxation": {"source": "a calculated one from the Alexandria database", "space_group": "C2/m", "cell": {"a": 11.105, "b": 4.262, "c": 4.712, "beta": 110.84}, "sites": [["Y", "2a", 0, 0, 0], ["Cu", "4i", 0.2565, 0, 0.8572], ["Sn", "4i", 0.363, 0, 0.4443]]}}, "values": {"formation_energy_eV_per_atom": -0.39, "energy_above_hull_meV_per_atom": 26, "cohesive_energy_eV_per_atom": 4.08, "band_gap_eV": 0.0, "states_at_fermi_level_per_eV_per_atom": 0.23, "unenhanced_sommerfeld_coefficient_mJ_per_K2_per_mol_of_atoms": 0.53, "density_g_per_cm3": 7.42, "volume_Å3_per_atom": 20.29, "magnetic_order": "none", "formation_energy_with_spin_orbit_eV_per_atom": -0.39, "band_gap_with_spin_orbit_eV": 0.0, "states_at_fermi_level_with_spin_orbit_per_eV_per_atom": 0.23, "dimensions_of_bonding": 3, "is_polar": false, "nearest_neighbours_Å": {"Cu–Cu": 2.52, "Cu–Sn": 2.56, "Y–Cu": 3.15}, "neighbours": {"Y": "6 Cu (2 at 3.15 and 4 at 3.27 Å) and 8 Sn (4 at 3.30 and 4 at 3.58 Å) [2 more Sn at 3.85 Å]", "Cu": "2 Cu at 2.52 Å, 4 Sn (1 at 2.56, 1 at 2.58 and 2 at 2.62 Å) and 3 Y (1 at 3.15 and 2 at 3.27 Å)", "Sn": "4 Cu (1 at 2.56, 1 at 2.58 and 2 at 2.62 Å), 1 Sn at 2.87 Å and 4 Y (2 at 3.30 and 2 at 3.58 Å) [2 more Sn at 3.46 Å]"}, "lowest_mixture_of_other_formulas": [{"formula": "Y3Cu4Sn4", "space_group": "Immm", "share_of_atoms": 0.733, "formation_energy_eV_per_atom": -0.567, "structure_is_from": "the Materials Project"}, {"formula": "Cu", "share_of_atoms": 0.133}, {"formula": "Sn", "share_of_atoms": 0.133}], "energy_above_that_mixture_meV_per_atom": 26}, "notes_on_the_results": {"notes": ["Another structure of this formula, one from the Materials Project in space group P4/nmm, lies 22 meV per atom above the crystal.", "No lower state came from starting with parallel spins."]}, "run_times": {"relaxation_and_ground_state": ["The learned potential PET-MAD, first guess at the structure, which DFT may not use (5 atoms): 11 s on 4 vCPUs (AMD EPYC).", "r²SCAN single point, 5 runs (5 atoms): from 10 s (360 k-points, light settings) to 27 s (864 k-points) on 4 vCPUs (Intel Xeon), summing to 94 s.", "r²SCAN relaxation, 2 runs (5 atoms): 9 s (384 k-points, 7 steps) and 13 s (864 k-points, 5 steps) on 16 vCPUs (AMD EPYC).", "r²SCAN single point with band energies (5 atoms, 420 k-points, bands at 614 k-points): 7 s on 16 vCPUs (AMD EPYC).", "r²SCAN single point with density of states (5 atoms, 243 k-points, 1,944-point k-mesh for the density of states): 6 s on 16 vCPUs (AMD EPYC).", "r²SCAN+SOC single point with density of states (5 atoms, 243 k-points, 1,944-point k-mesh for the density of states): 21 s on 16 vCPUs (AMD EPYC).", "Together these used 22 vCPU-minutes."]}}